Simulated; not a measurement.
{"formula": "Ba3P3O10Cl", "space_group": "Pca2_1", "property": "the gap, split-off energies, and Rashba and valley splittings of an insulator", "method": {"name": "a study of the band edges with spin–orbit coupling, starting from the crystal as relaxed in r²SCAN", "program": "dft", "settings": {"functional": "r2SCAN"}, "run_in": "r²SCAN with spin–orbit coupling", "as_run": ["The DFT code calculated the crystal again in r²SCAN with spin–orbit coupling, self-consistently and with no atom moved."], "in_general": "The DFT code finds the band edges self-consistently with spin–orbit coupling, on the ground state's structure. A Rashba or other linear coefficient is half the slope at which the spins' branches part, from where time reversal joins them. In r²SCAN, split-off energies lie typically 5% under the measurements in Carrier and Wei (arXiv:cond-mat/0403409). One giant Rashba splitting matches Sakano's photoemission (arXiv:1205.3005). The gaps are too narrow. The DFT code gives the levels and spins. Our own scripts take their differences and slopes, and take the crystal field out of a split-off energy by Hopfield's model."}, "notes": ["The DFT code calculated the crystal again in r²SCAN with spin–orbit coupling, self-consistently and with no atom moved."], "values": {"band_gap_with_spin–orbit_coupling_in_r²SCAN_in_eV": 6.02, "split-off_energy_of_the_valence_edge_in_r²SCAN_in_eV": null, "spin_splitting_at_the_valence_edge_in_r²SCAN_in_meV": 0, "linear_coefficient_of_the_valence_edge's_spin_splitting_in_r²SCAN_in_eV_Å": 0.01, "share_of_Rashba's_pattern_in_the_valence_edge's_spins_in_r²SCAN_in_%": 0, "share_of_the_valence_edge's_spins_on_one_axis_in_r²SCAN_in_%": null, "overall_share_of_the_valence_edge's_spins_on_one_axis_in_r²SCAN_in_%": null, "split-off_energy_of_the_conduction_edge_in_r²SCAN_in_eV": null, "spin_splitting_at_the_conduction_edge_in_r²SCAN_in_meV": 0, "linear_coefficient_of_the_conduction_edge's_spin_splitting_in_r²SCAN_in_eV_Å": 0.02, "share_of_Rashba's_pattern_in_the_conduction_edge's_spins_in_r²SCAN_in_%": 0, "share_of_the_conduction_edge's_spins_on_one_axis_in_r²SCAN_in_%": null, "overall_share_of_the_conduction_edge's_spins_on_one_axis_in_r²SCAN_in_%": null, "valley_splitting_of_the_valence_edge_in_r²SCAN_in_meV": 0}, "structure": {"cell": {"a": 14.265, "b": 5.607, "c": 14.203}, "sites": [["Ba", "4a", 0.0582, 0.0126, 0], ["Ba", "4a", 0.1838, 0.5013, 0.4265], ["Ba", "4a", 0.2027, 0.9981, 0.7127], ["P", "4a", 0.0327, 0.4997, 0.6537], ["P", "4a", 0.0833, 0.5132, 0.8605], ["P", "4a", 0.1789, 0.4904, 0.1306], ["O", "4a", 0.0085, 0.5159, 0.9361], ["O", "4a", 0.0243, 0.5377, 0.7637], ["O", "4a", 0.0484, 0.2415, 0.6315], ["O", "4a", 0.0686, 0.4099, 0.1247], ["O", "4a", 0.0988, 0.6769, 0.6103], ["O", "4a", 0.1381, 0.2809, 0.8577], ["O", "4a", 0.1469, 0.731, 0.8652], ["O", "4a", 0.1864, 0.7347, 0.0854], ["O", "4a", 0.2096, 0.4855, 0.2322], ["O", "4a", 0.2219, 0.2904, 0.072], ["Cl", "4a", 0.1204, 0.9979, 0.3605]], "relaxed_in": "r²SCAN", "starting_structure": "a measured one from the Crystallography Open Database"}, "notes_on_the_results": {"notes": ["Band gap with the coupling: 6.02 eV, direct, at Γ, against 6.02 eV without it.", "Without the coupling, neither edge is a threefold level that lies clear of the other bands, so no split-off energy is given.", "Spins at the valence edge: the band's two branches lie within 1 meV of each other. Near Γ they have no splitting that is linear in k, or one with a coefficient under 0.05 eV Å. The fit gives about 0.008, which is too small for this tool to resolve.", "Spins at the conduction edge: the band's two branches lie within 1 meV of each other. Near Γ they have no splitting that is linear in k, or one with a coefficient under 0.05 eV Å. The fit gives about 0.018, which is too small for this tool to resolve."]}, "run_times": {"this_calculation": ["r²SCAN+SOC single point with band energies (68 atoms, 8 k-points, with a search for the band edges over many further k-points): 39 min on 16 vCPUs (Intel Xeon)."]}}